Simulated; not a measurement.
{"formula": "MnAgAuGa", "space_group": "P-4m2", "property": "magnetic moments under pressure", "method": {"name": "r²SCAN, from cells of slightly less and more volume with the shape and atoms relaxed, at 0 K", "program": "dft", "known_error": "In our tests of r²SCAN on three strongly magnetic metals, the net moment's fall with pressure was within 12% of the measured one in two of them, but three times too small in YFe₂, and in 29 crystals whose d ln m/d ln V was 1 or more, another meta-GGA found no magnetic order in half, and typically differed by a factor of two in the rest."}, "notes": ["The values leave out spin–orbit coupling.", "The remaining notes are on the crystal's structure and ground state.", "r²SCAN can give a metal moments that are too large, or that the real one lacks, and can choose the wrong order."], "caution": "Some of these results are doubtful; see the notes after them.", "values": {"log_moment_slope_with_log_volume": 0.34, "hydrostatic_bulk_modulus_GPa": 109}, "structure": {"cell": {"a": 4.677, "c": 5.977}, "sites": [["Mn", "2g", 0, 0.5, 0.2465], ["Ag", "1a", 0, 0, 0], ["Ag", "1c", 0.5, 0.5, 0.5], ["Au", "1b", 0.5, 0.5, 0], ["Au", "1d", 0, 0, 0.5], ["Ga", "2g", 0, 0.5, 0.748]], "relaxed_in": "r²SCAN", "starting_structure": "a calculated one from the Alexandria database"}, "ground_state": {"method": "r²SCAN", "program": "dft", "energy_above_hull_meV_per_atom": 81, "magnetic_order": "antiferromagnetic", "kind_of_order_is_decided_in_this_method": false}, "notes_on_the_results": {"notes": ["With 2% less and more volume (steps of 0.02 in ln V), and the shape and atoms relaxed, in the same magnetic order, the pressure changes by +2.30 and −2.06 GPa, which is a bulk modulus of 109 GPa. Each 1% of volume changes a by 0.40% and c by 0.21%.", "The integral of the spin density's size, which is 1.17 μB per atom, changes by −0.70% when squeezed and by +0.67% when stretched, so d ln m/d ln V is 0.34.", "Its elastic constants didn't settle whether the structure is mechanically stable, and these results are for it with its symmetry kept.", "The remaining notes are on the crystal's structure and ground state.", "The crystal's structure is within 0.1 Å of space group I-4m2.", "The crystal's relaxation began in space group F-43m with 4 atoms in the primitive cell, and didn't keep that symmetry.", "The magnetic order is undecided, since the lowest states are too close to rank with confidence.", "Against the structure on which the magnetic orders were first compared, the lowest one's relaxation strains the crystal by up to 6.7%."]}, "run_times": {"this_property": ["r²SCAN relaxation in a fixed cell, 5 runs (16 atoms, 384 k-points, spin-polarised): from 35 s (1 step) to 4.4 min (4 steps) on 16 vCPUs, summing to 7.9 min."]}}